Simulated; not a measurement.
{"formula": "CsGaS3", "space_group": "P2_1/c", "property": "effective masses", "method": {"name": "r²SCAN+rVV10 without spin–orbit coupling or phonons, as the bare bands' conductivity masses, averaged over each edge's carriers at 300 K", "program": "The DFT code and BoltzTraP2 26.3.1", "known_error": "In our tests against HSE06 with spin–orbit coupling, r²SCAN's mean masses were 8% off for the electrons of 12 semiconductors and 13% off for the holes of nine, which were mostly too light."}, "notes": ["A carrier's mass is the harmonic mean over directions.", "The distance to the next band is the least at one k-point, among the states within 0.1 eV of the edge.", "Coordinates of k are in the reciprocal axes of the conventional cell.", "The remaining notes are on the crystal's structure and ground state.", "The gap in r²SCAN+rVV10 is typically 20 to 30% too narrow, by our tests."], "values": {"electron_mass_mₑ": 2.1, "electron_masses_by_direction_mₑ": {"along b": 1.6, "at 5° from [10−1]": 1.9, "at 5° from [101]": 3.2}, "electron_density_of_states_mass_mₑ": 2.7, "effective_density_of_conduction_states_at_300_K_per_cm3": 1.1e+20, "conduction_bottom_at": "near k = (0.11, 0, 0.24)", "distance_to_the_next_conduction_band_eV": 0.01, "hole_mass_mₑ": 3.0, "hole_masses_by_direction_mₑ": {"at 3° from the normal to the bc plane": 1.9, "along b": 3.5, "at 3° from c": 4.5}, "hole_density_of_states_mass_mₑ": 3.7, "effective_density_of_valence_states_at_300_K_per_cm3": 1.8e+20, "valence_top_at": "near k = (0.03, 0, −0.16)", "distance_to_the_next_valence_band_eV": 0.0}, "structure": {"cell": {"a": 7.489, "b": 12.443, "c": 6.373, "beta": 107.95}, "sites": [["Cs", "4e", 0.2444, 0.0829, 0.2112], ["Ga", "4e", 0.3136, 0.7278, 0.3623], ["S", "4e", 0.0554, 0.6733, 0.8678], ["S", "4e", 0.1977, 0.5818, 0.1453], ["S", "4e", 0.4882, 0.6724, 0.6992]], "relaxed_in": "r²SCAN+rVV10", "starting_structure": "a calculated one from the Materials Project"}, "ground_state": {"method": "r²SCAN+rVV10", "program": "dft", "energy_above_hull_meV_per_atom": 13, "magnetic_order": "none"}, "run_times": {"this_property": ["r²SCAN+rVV10 single point with band energies, 5 runs (20 atoms, 20 k-points): from 14 s (bands at 39 k-points) to 50 s (bands at 320 k-points) on 16 vCPUs (AMD EPYC), summing to 2.5 min.", "r²SCAN+rVV10 single point with band energies (20 atoms, 20 k-points, bands at 1 k-point): 17 s on 4 vCPUs (AMD EPYC).", "BoltzTraP2, band interpolation and Boltzmann transport (20 atoms, 8 bands, 505 irreducible k-points): 6 s on 4 vCPUs (AMD EPYC).", "Together these used 42 vCPU-minutes."]}}